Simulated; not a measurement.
{"formula": "CuAuZn", "space_group": "I4mm", "property": "plasma frequency and Fermi velocity", "method": {"name": "r²SCAN", "program": "The DFT code and BoltzTraP2 26.3.1", "known_error": "In our tests on 28 metals, its plasma frequencies missed the measured ones by 13% in the median and were mostly too high, most of all in the magnets Fe and FeSn, at 1.7 and 2.6 times the measured."}, "notes": ["BoltzTraP2 interpolated the bands from 444 irreducible k-points. The sums over the Fermi surface are at 300 K, without spin–orbit coupling. The plasma frequency is Drude's, unscreened. All electrons are taken to have one mean free path λ, which isn't calculated. Correlations that make electrons heavier are left out."], "values": {"plasma_frequency_eV": 9.04, "rms_fermi_velocity_1e5_m_per_s": 13.0, "resistivity_times_mean_free_path_1e-16_ohm_m2": 7.88, "lowest_plasma_frequency_eV": 9.02, "highest_plasma_frequency_eV": 9.09, "resistivity_times_mean_free_path_along_best_axis_1e-16_ohm_m2": 7.64, "resistivity_times_mean_free_path_along_worst_axis_1e-16_ohm_m2": 8.01}, "structure": {"cell": {"a": 3.129, "c": 8.687}, "sites": [["Cu", "2a", 0, 0, 0], ["Au", "2a", 0, 0, 0.3225], ["Zn", "2a", 0, 0, 0.6446]], "relaxed_in": "r²SCAN", "starting_structure": "a calculated one from the Alexandria database"}, "ground_state": {"method": "r²SCAN", "program": "dft", "energy_above_hull_meV_per_atom": 21, "magnetic_order": "none"}, "notes_on_the_results": {"notes": ["The plasma frequency is 9.02 eV in the ab plane and 9.09 along c, with a root mean square of 9.04. On their own k-mesh, these sums have 0.26 states per eV and atom at the Fermi level.", "The resistivity times λ is 8.01 × 10⁻¹⁶ Ω m² in the ab plane and 7.64 along c, with a harmonic mean of 7.88."]}, "run_times": {"this_property": ["r²SCAN single point with band energies, 3 runs (3 atoms, 972 k-points): from 11 s (bands at 161 k-points) to 15 s (bands at 320 k-points) on 4 vCPUs (AMD EPYC), summing to 40 s.", "BoltzTraP2, band interpolation and Boltzmann transport, 2 runs (3 atoms, 2 bands): 6 s (161 irreducible k-points) and 7 s (444 irreducible k-points) on 4 vCPUs (AMD EPYC).", "Together these used 3.5 vCPU-minutes."]}}